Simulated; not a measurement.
{"formula": "ZrSnO4", "space_group": "I-4m2", "property": "electric field gradients and quadrupole couplings", "method": {"name": "r²SCAN", "program": "dft", "known_error": "In our tests on 74 crystals, 83 quadrupole couplings of various elements lay typically 10% from the measured ones, and within 25% four times in five, though small ones can be far off."}, "notes": ["The gradients are for atoms at rest. Vzz is the tensor's principal value of largest size. A coupling is the size of eQVzz/h, for the isotope's tabulated quadrupole moment Q (Stone, IAEA, INDC(NDS)-0833, 2021). A site's number counts its element's sites in the structure's order.", "Spin–orbit coupling is left out, which can move the gradients at and beside Sn. In our tests it moved some heavy elements' by next to nothing, and Bi's in Bi₂Se₃ by over half.", "The remaining notes are on the crystal's structure and ground state.", "The gap in r²SCAN is typically 20 to 30% too narrow, by our tests."], "caution": "Some of these results are doubtful; see the notes after them.", "values": {"sites": {"Zr": {"Vzz_1e21_V_per_m2": 1.57, "asymmetry": 0.0, "isotope": "91Zr", "quadrupole_coupling_size_MHz": 6.69, "highest_NQR_line_MHz": 2.01}, "Sn": {"Vzz_1e21_V_per_m2": 3.67, "asymmetry": 0.0}, "O1": {"Vzz_1e21_V_per_m2": 7.31, "asymmetry": 0.61, "Vzz_axis": "at right angles to c", "isotope": "17O", "quadrupole_coupling_size_MHz": 4.52, "highest_NQR_line_MHz": 1.28}, "O2": {"Vzz_1e21_V_per_m2": 3.1, "asymmetry": 0.9, "Vzz_axis": "along c (towards a neighbouring Sn)", "isotope": "17O", "quadrupole_coupling_size_MHz": 1.92, "highest_NQR_line_MHz": 0.515}}}, "structure": {"cell": {"a": 3.969, "c": 10.718}, "sites": [["Zr", "2a", 0, 0, 0], ["Sn", "2c", 0, 0.5, 0.25], ["O", "4e", 0, 0, 0.2027], ["O", "4f", 0, 0.5, 0.0541]], "relaxed_in": "r²SCAN", "starting_structure": "a calculated one from the Alexandria database"}, "ground_state": {"method": "r²SCAN", "program": "dft", "energy_above_hull_meV_per_atom": 86, "magnetic_order": "none"}, "notes_on_the_results": {"notes": ["By Löwdin's projections, O1's p orbital along the axis of Vzz holds 1.57 electrons, and the two across it 1.76 each on average; O2's p orbital along the axis of Vzz holds 1.64 electrons, and the two across it 1.70 each on average. These counts move charge from anions to cations, so they compare only between sites with like neighbours, and to about 0.03 electron. In our tests an imbalance of under 0.2 electron followed the gradient poorly.", "Where the asymmetry is near 1, Vzz's sign and axis say little.", "The remaining notes are on the crystal's structure and ground state.", "Another structure of this formula, one from Alexandria in space group Cmmm, lies 44 meV per atom below the crystal."]}, "run_times": {"this_property": ["r²SCAN single point with electric field gradients (6 atoms, 512 k-points): 4 s on 4 vCPUs (AMD EPYC).", "r²SCAN single point (6 atoms, 512 k-points): 7 s on 4 vCPUs (AMD EPYC).", "Together these used 44 vCPU-seconds."]}}